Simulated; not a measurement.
{"formula": "C18H38Cl4CrO4Zn2", "space_group": "P-1", "property": "orbital make-up of the electronic states", "method": {"name": "r²SCAN+rVV10, with Löwdin's projections of the states", "program": "our DFT code", "known_error": "In our tests on 61 crystals, our DFT code and VASP agreed within 0.05 eV on a centre and 1 point on a share nine times in ten, but another choice of orbitals often changes a share by 10 to 60% of itself, and typically moves a centre by 0.1 eV, or by 0.3 for an early metal's d and 0.7 for a metal's p."}, "notes": ["Our DFT code projects the states on free atoms' orbitals, made orthogonal by Löwdin's method, and our own script averages over energy, so counts and shares are approximate.", "A shell's centre is the mean energy of the middle 80% of its filled states, over all its element's atoms, and its marks are the means around their 10% and 90% points. Its count includes its share of the bonds, so a formally empty shell has one too.", "In our tests against measurement (in arXiv:1505.05245 and arXiv:2007.11150), r²SCAN put the d states of Zn and Cd 1.6 to 3.2 eV too high.", "Energies are from the valence-band top, and states are counted down to −12 eV, or −17 for Zn 3d. A shell may have gaps between its marks, so its centre is a mean and needn't be a level. Weight in a distant band can pull a mark far out, and the centre too.", "The shares of the highest filled and the lowest empty state are means over any states that are degenerate with them. Those within 0.3 eV can differ, since a flatter band nearby can outweigh that state.", "The rest of the states lies in shells that aren't named, such as most elements' outer s, or in no orbital, as between the atoms. Most metals' empty p shells aren't projected on, so their neighbours' counts and shares take in part of that weight.", "The remaining notes are on the crystal's structure and ground state.", "Without a U, the gap in r²SCAN+rVV10 of a compound with moments on an open d shell can be several times too narrow.", "r²SCAN+rVV10 can choose the wrong magnetic order, or give one to a crystal that really has none."], "caution": "Some of these results are doubtful; see the notes after them.", "values": {"filled_shells": {"Cr 3d": {"electrons_per_atom": 4.4, "centre_eV": -1.84, "lower_mark_eV": -5.1, "upper_mark_eV": -0.1}, "Zn 3d": {"electrons_per_atom": 10.0, "centre_eV": -6.98, "lower_mark_eV": -7.3, "upper_mark_eV": -5.4}, "H 1s": {"electrons_per_atom": 0.6, "centre_eV": -6.63, "lower_mark_eV": -10.6, "upper_mark_eV": -4.2}, "C 2p": {"electrons_per_atom": 2.9, "centre_eV": -6.57, "lower_mark_eV": -9.9, "upper_mark_eV": -4.1}, "O 2p": {"electrons_per_atom": 4.3, "centre_eV": -6.46, "lower_mark_eV": -10.1, "upper_mark_eV": -3.1}, "Cl 3p": {"electrons_per_atom": 5.6, "centre_eV": -4.13, "lower_mark_eV": -6.1, "upper_mark_eV": -3.2}}, "shares_within_0.3_eV_of_the_valence_band_top_percent": {"Cr 3d": 72, "Cl 3p": 22, "the rest": 5}, "shares_within_0.3_eV_of_the_conduction_band_bottom_percent": {"Cr 3d": 73, "Cl 3p": 10, "O 2p": 5, "C 2p": 2, "H 1s": 1, "the rest": 9}, "shares_of_the_highest_filled_state_percent": {"Cr 3d": 72, "Cl 3p": 22, "O 2p": 1, "the rest": 5}, "shares_of_the_lowest_empty_state_percent": {"Cr 3d": 72, "Cl 3p": 10, "O 2p": 5, "C 2p": 2, "H 1s": 1, "the rest": 10}, "other_spins_edge_below_the_valence_band_top_eV": 2.29, "other_spins_edge_above_the_conduction_band_bottom_eV": 1.46, "top_and_bottom_have_opposite_spins": false}, "structure": {"cell": {"a": 7.568, "b": 8.896, "c": 10.517, "alpha": 68.45, "beta": 70.27, "gamma": 77.24}, "sites": [["Cr", "1a", 0, 0, 0], ["Zn", "2i", 0.1277, 0.9234, 0.303], ["H", "2i", 0.0226, 0.5976, 0.2239], ["H", "2i", 0.053, 0.6286, 0.0401], ["H", "2i", 0.0325, 0.7656, 0.5721], ["H", "2i", 0.1015, 0.6297, 0.4711], ["H", "2i", 0.1554, 0.3158, 0.1704], ["H", "2i", 0.1828, 0.5929, 0.756], ["H", "2i", 0.2732, 0.718, 0.4918], ["H", "2i", 0.2566, 0.4562, 0.9044], ["H", "2i", 0.2665, 0.0522, 0.4837], ["H", "2i", 0.2569, 0.3448, 0.3963], ["H", "2i", 0.2878, 0.1779, 0.6821], ["H", "2i", 0.3728, 0.439, 0.6049], ["H", "2i", 0.3535, 0.2305, 0.0574], ["H", "2i", 0.3957, 0.4773, 0.1415], ["H", "2i", 0.4138, 0.1102, 0.8128], ["H", "2i", 0.4251, 0.6891, 0.8677], ["H", "2i", 0.5027, 0.0301, 0.3727], ["H", "2i", 0.5102, 0.3758, 0.7259], ["H", "2i", 0.5026, 0.2944, 0.3802], ["C", "2i", 0.0498, 0.3688, 0.8588], ["C", "2i", 0.1321, 0.7413, 0.477], ["C", "2i", 0.2152, 0.4648, 0.8119], ["C", "2i", 0.2999, 0.2553, 0.1586], ["C", "2i", 0.3146, 0.2059, 0.7663], ["C", "2i", 0.3706, 0.378, 0.7163], ["C", "2i", 0.3659, 0.1041, 0.3805], ["C", "2i", 0.3876, 0.2817, 0.3455], ["C", "2i", 0.4273, 0.3455, 0.183], ["O", "2i", 0.1379, 0.2031, 0.8797], ["O", "2i", 0.2941, 0.0992, 0.2702], ["Cl", "2i", 0.1158, 0.8978, 0.7703], ["Cl", "2i", 0.2772, 0.8682, 0.0825]], "relaxed_in": "r²SCAN+rVV10", "starting_structure": "a measured one from the Crystallography Open Database"}, "ground_state": {"method": "r²SCAN+rVV10", "program": "our DFT code", "energy_above_hull_meV_per_atom": 153, "magnetic_order": "ferromagnetic", "kind_of_order_is_decided_in_this_method": false}, "notes_on_the_results": {"notes": ["What a shell has below the lowest energy that is counted, as in the 2s bands of N, O and F, is left out, so its count can be short. That limit may run through a band here, so the marks and centres of H 1s and O 2p may depend on it.", "The remaining notes are on the crystal's structure and ground state.", "Its volume ends 7% smaller than in the measured structure from which it began. The calculation leaves out thermal and zero-point expansion.", "The magnetic order is undecided, since the lowest states are too close to rank with confidence. The spins lie 7.6 Å or more apart and hardly couple, so they would be paramagnetic at all but the lowest temperatures."]}, "run_times": {"this_property": ["Our DFT code, r²SCAN+rVV10 single point with density of states (67 atoms, 36 k-points, 336-point k-mesh for the density of states, spin-polarised): 15 min on 16 vCPUs (AMD EPYC)."]}}